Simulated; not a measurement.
{"formula": "TlSr4Fe2O9", "space_group": "Fmm2", "property": "Bader charges", "method": {"name": "r²SCAN+U (U = 2.5 eV on Fe), with Bader's analysis of the density", "program": "our DFT code", "known_error": "In our tests on over 100 crystals, our DFT code's and VASP's mean charges of an element differed by 0.01 e in the median, and by about 0.3 e at most, in perchlorates, where our DFT code's match a calculation with all the electrons."}, "notes": ["Sites are numbered by element in the order of the structure's list, and are given only where an element's atoms differ by 0.05 e or more.", "A Bader charge is not an oxidation state: in a salt it's usually smaller, and in an alloy it also counts how the atoms share the space.", "Our own script averages the atoms' charges, and gives any maximum of the density on a bond between two like atoms of a non-metal or metalloid to those atoms.", "Electrons between the atoms, as in an electride, count as an atom's unless the density has a maximum there.", "The values leave out spin–orbit coupling.", "The remaining notes are on the crystal's structure and ground state.", "r²SCAN+U can choose the wrong magnetic order, or give one to a crystal that really has none."], "caution": "The crystal's structure or ground state is in some doubt; see the notes after the results.", "values": {"mean_charges_e": {"Tl": 1.38, "Sr": 1.6, "Fe": 1.9, "O": -1.29}, "charges_of_unlike_sites_e": {"O1": -1.27, "O2": -1.24, "O3": -1.38, "O4": -1.26}, "mean_basin_volumes_Å3": {"Tl": 18.8, "Sr": 15.9, "Fe": 7.2, "O": 13.6}}, "structure": {"cell": {"a": 5.352, "b": 30.414, "c": 5.38}, "sites": [["Tl", "4a", 0, 0, 0], ["Sr", "8c", 0, 0.0818, 0.4713], ["Sr", "8c", 0, 0.2052, 0.4703], ["Fe", "8c", 0, 0.1483, 0.9703], ["O", "4a", 0, 0, 0.4333], ["O", "8c", 0, 0.0683, 0.9635], ["O", "8c", 0, 0.2127, 0.9701], ["O", "16e", 0.2497, 0.1428, 0.2204]], "relaxed_in": "r²SCAN+U (U = 2.5 eV on Fe)", "starting_structure": "a calculated one from the Materials Project"}, "ground_state": {"method": "r²SCAN+U", "program": "our DFT code", "energy_above_hull_meV_per_atom": 1, "magnetic_order": "antiferromagnetic", "kind_of_order_is_decided_in_this_method": false}, "notes_on_the_results": {"notes": ["The remaining notes are on the crystal's structure and ground state.", "The magnetic order is undecided, since the lowest states are too close to rank with confidence.", "The crystal comes out as a metal with its U, which suits insulators: a U favours moments, and an order of charges or orbitals that would open a gap can be missed."]}, "run_times": {"this_property": ["Our DFT code, r²SCAN+U single point with Bader charges (16 atoms, 480 k-points, spin-polarised): 79 s on 16 vCPUs (AMD EPYC)."]}}